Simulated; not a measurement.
{"formula": "Ta", "space_group": "Im-3m", "property": "dilute substitutional solute", "of": {"solute": "Si"}, "method": {"name": "r²SCAN supercell, relaxed in a fixed cell and corrected for its strain", "program": "dft", "known_error": "In pure non-magnetic metals, plain r²SCAN missed 22 measured heats of solution by 0.13 eV on average and up to 0.5, 32 changes of volume by 0.6 Å³ and up to 3.8, with transition metals' the worst, and 18 bindings with a vacancy by 0.07 eV and up to 0.2, and all three heats at saturation were 0.3 to 0.7 eV too high."}, "notes": ["One atom of Si took the place of one of Ta in a supercell of 54 atoms that repeats every 9.9 Å, and the atoms were relaxed in the fixed cell.", "No site between the atoms was calculated. Each relaxation kept its starting symmetry, so a lower form with less would have been missed. Zero-point motion and the entropy of vibrations are left out.", "The values leave out spin–orbit coupling.", "The remaining notes are on the crystal's structure and ground state.", "A real form can lie above another if it is made at high pressure or temperature. DFT can also misrank two forms, as r²SCAN puts rutile above anatase, and hcp Co above bcc."], "caution": "The crystal's structure or ground state is in some doubt; see the notes after the results.", "structure": {"cell": {"a": 3.305}, "sites": [["Ta", "2a", 0, 0, 0]], "relaxed_in": "r²SCAN", "starting_structure": "a measured one from the Crystallography Open Database"}, "values": {"replaces": "Ta", "heat_of_solution_from_its_element_eV": -0.6, "heat_of_solution_at_saturation_eV": 1.33, "change_of_volume_Å3_per_solute_atom": -5.2, "strongest_binding_with_a_neighbouring_vacancy_eV": 0.65}, "ground_state": {"method": "r²SCAN", "program": "dft", "energy_above_hull_meV_per_atom": 9, "magnetic_order": "none"}, "notes_on_the_results": {"notes": ["Its heat of solution is −0.60 eV, counted from Si (space group Fd-3m), so dissolving it gives off heat. At saturation the heat is 1.33 eV, with a chemical potential, counted from the element at 0 K, of −1.93 eV for Si, in equilibrium with solid Ta₃Si from the Materials Project. The higher that is, the less dissolves.", "Relaxing moves the nearest atoms: 14 Ta by 0.01 Å inwards on average. By the cell's stress and the host's bulk modulus, each atom of Si would shrink the crystal by 5.2 Å³, or 29% of a mean atom's volume. For the fixed cell's strain, 0.01 eV has been taken off its energy there. No moment was put on the solute.", "Its binding energy with a vacancy of Ta at 3.30 Å is 0.65 eV, so they attract. There the Si moves 0.18 Å away from the empty site. With other neighbours it is 0.31 eV for Ta at 2.86 Å. Each is counted from the solute and the vacancy in cells of their own, with every cell corrected for its strain.", "The remaining notes are on the crystal's structure and ground state.", "The crystal lies 9 meV per atom above another structure of this formula, a measured one (COD 2105715) in space group P-42_1m."]}, "run_times": {"this_property": ["Choice of a supercell: 4 s on 16 vCPUs (Intel Xeon).", "r²SCAN single point, 3 runs (1 atom, 6,912 k-points): 4 to 5 s each on 4 vCPUs (AMD EPYC), summing to 14 s.", "r²SCAN single point, 8 runs: from 24 s (53 atoms, 3×3×3 k-mesh, spin-polarised) to 94 s (53 atoms, 128 k-points) on 16 vCPUs (AMD EPYC), summing to 7.5 min.", "r²SCAN relaxation in a fixed cell, 8 runs (3×3×3 k-mesh): from 13 s (54 atoms, 3 steps) to 66 s (53 atoms, 8 steps) on 16 vCPUs (AMD EPYC), summing to 4.8 min.", "Together these used 3.3 vCPU-hours.", "Its runs, timed or not, include those on the perfect crystal, but not any shared ones behind its elements' energies and its competing phases."]}}